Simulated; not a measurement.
{"formula": "GeTe", "space_group": "R-3m", "property": "electric field gradients and quadrupole couplings", "method": {"name": "r²SCAN+rVV10", "program": "dft", "known_error": "In our tests on 74 crystals, 83 quadrupole couplings of various elements lay typically 10% from the measured ones, and within 25% four times in five, though small ones can be far off."}, "notes": ["The gradients are for atoms at rest. Vzz is the tensor's principal value of largest size. A coupling is the size of eQVzz/h, for the isotope's tabulated quadrupole moment Q (Stone, IAEA, INDC(NDS)-0833, 2021).", "Spin–orbit coupling is left out, which can move the gradients at and beside Te. In our tests it moved some heavy elements' by next to nothing, and Bi's in Bi₂Se₃ by over half."], "caution": "Some of these results are doubtful; see the notes after them.", "structure": {"cell": {"a": 4.002, "c": 24.623}, "sites": [["Ge", "6c", 0, 0, 0.204], ["Te", "6c", 0, 0, 0.4024]], "relaxed_in": "r²SCAN+rVV10", "starting_structure": "a calculated one from the Alexandria database"}, "values": {"sites": {"Ge": {"Vzz_1e21_V_per_m2": -4.26, "asymmetry": 0.0, "Vzz_axis": "along c", "isotope": "73Ge", "quadrupole_coupling_size_MHz": 20.2, "highest_NQR_line_MHz": 3.37}, "Te": {"Vzz_1e21_V_per_m2": -11.2, "asymmetry": 0.0}}}, "ground_state": {"method": "r²SCAN+rVV10", "program": "dft", "energy_above_hull_meV_per_atom": 0, "magnetic_order": "none"}, "notes_on_the_results": {"notes": ["By Löwdin's projections, Ge's p orbital along the axis of Vzz holds 0.85 electrons, and the two across it 0.76 each on average. These counts move charge from anions to cations, so they compare only between sites with like neighbours, and to about 0.03 electron. In our tests an imbalance of under 0.2 electron followed the gradient poorly.", "At Te, a coarser mesh of k-points may change the gradient by up to a quarter, or by 0.04 × 10²¹ V/m² where it is small."]}, "run_times": {"this_property": ["r²SCAN+rVV10 single point with electric field gradients, 2 runs (4 atoms): 8 s (3,200 k-points) and 20 s (10,800 k-points) on 16 vCPUs (AMD EPYC).", "r²SCAN+rVV10 single point (4 atoms, 2,646 k-points): 10 s on 16 vCPUs (AMD EPYC).", "Together these used 10 vCPU-minutes."]}}